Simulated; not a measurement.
{"formula": "UO2(C2O4)·3H2O", "space_group": "P2_1/c", "property": "spin–orbit splittings at the band edges", "method": {"name": "r²SCAN with spin–orbit coupling", "program": "dft", "known_error": "In our tests on 11 semiconductors with no atom heavier than tellurium, r²SCAN's split-off energies were typically 5% under the measured ones (in Carrier and Wei, arXiv:cond-mat/0403409), while its gaps are usually too narrow, and its spin splittings have had only one test against measurement (Sakano et al., arXiv:1205.3005)."}, "notes": ["The bands, and so the gap, were made self-consistent with spin–orbit coupling, with no atom moved.", "The crystal has an inversion, which with time reversal keeps every level twofold, so no band's spins are split.", "Coordinates of k are in the reciprocal axes of the conventional cell.", "The remaining notes are on the crystal's structure and ground state.", "A real form can lie above another if it is made at high pressure or temperature. DFT can also misrank two forms, as r²SCAN puts rutile above anatase, and hcp Co above bcc.", "Where empty 5f levels set the gap, that in r²SCAN+rVV10 can be far narrower than a hybrid functional's, and we haven't tested it against measurement.", "With spin–orbit coupling a gap in r²SCAN+rVV10 is usually too narrow, so it needn't be nearer the real one than the gap without."], "caution": "The crystal's structure or ground state is in some doubt; see the notes after the results.", "structure": {"cell": {"a": 5.478, "b": 17.014, "c": 9.617, "beta": 110.88}, "sites": [["U", "4e", 0.002, 0.0673, 0.2464], ["H", "4e", 0.0695, 0.747, 0.2673], ["H", "4e", 0.142, 0.2182, 0.1536], ["H", "4e", 0.2608, 0.2406, 0.4443], ["H", "4e", 0.407, 0.1833, 1.0173], ["H", "4e", 0.2387, 0.646, 0.7749], ["H", "4e", 0.427, 0.717, 0.8298], ["C", "4e", 0.4685, 0.5414, 0.9677], ["C", "4e", 0.4683, 0.0406, 0.9638], ["O", "4e", 0.0648, 0.2041, 0.2287], ["O", "4e", 0.1872, 0.5818, 0.1401], ["O", "4e", 0.1864, 0.0581, 0.1289], ["O", "4e", 0.322, 0.2698, 0.537], ["O", "4e", 0.2601, 0.5488, 0.8578], ["O", "4e", 0.2716, 0.0462, 0.8478], ["O", "4e", 0.2644, 0.7004, 0.7511], ["O", "4e", 0.3787, 0.5955, 0.4715], ["O", "4e", 0.3703, 0.0942, 0.471]], "relaxed_in": "r²SCAN+rVV10", "starting_structure": "a measured one from the Crystallography Open Database"}, "values": {"r²SCAN_gap_without_the_coupling_eV": 2.53, "r²SCAN_gap_with_the_coupling_eV": 2.25, "valence_top_at": "Γ", "conduction_bottom_at": "zone-boundary point k = (0.5, 0, 0)", "valence_spin_splitting_meV": 0, "valence_spin_splitting_coefficient_α_eV_Å": 0, "conduction_spin_splitting_meV": 0, "conduction_spin_splitting_coefficient_α_eV_Å": 0}, "ground_state": {"method": "r²SCAN+rVV10", "program": "dft", "energy_above_hull_meV_per_atom": 54, "magnetic_order": "none"}, "notes_on_the_results": {"notes": ["Without the coupling, neither edge is a threefold level that lies clear of the other bands, so no split-off energy is given.", "The remaining notes are on the crystal's structure and ground state.", "The crystal's relaxation moved far from the starting structure.", "Another structure of this formula, one from the Materials Project in space group P2_1/c too but with its atoms arranged differently, lies 15 meV per atom below the crystal.", "The ground state's band edges weren't searched for again with spin–orbit coupling, so its gap with that may be too wide."]}, "run_times": {"this_property": ["r²SCAN single point, 2 runs (72 atoms): 12 s (12 k-points) and 24 s (56 k-points) on 16 vCPUs (AMD EPYC).", "r²SCAN single point with band energies, 2 runs (72 atoms, 12 k-points): 22 s (bands at 15 k-points) and 35 s (bands at 41 k-points) on 16 vCPUs (AMD EPYC).", "r²SCAN+SOC single point with band energies (72 atoms, 12 k-points, with a search for the band edges over many further k-points): 49 s on 16 vCPUs (AMD EPYC).", "Together these used 38 vCPU-minutes."]}}